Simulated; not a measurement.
{"formula": "Sr6Ag2N", "space_group": "P2_1/c", "property": "relaxed structure and formation energy", "method": {"name": "r²SCAN", "program": "dft", "known_error": "On alloys and other crystals with few anions or none in our tests, it missed measured formation enthalpies by 0.05 eV per atom and volumes by 1.5% on average. Its competing phases and elements may have used any of our builds. Put on one zero, their energies agreed within 0.13 meV per atom in nine of ten, but about one magnetic run in fifty ended in another state."}, "notes": ["A learned potential took the relaxation's first steps, and DFT finished it. No distortion of lower symmetry was looked for, except any that an order of spins or orbitals brings, so the crystal may be unstable against one.", "The hull is built from a list of measured and predicted phases of these elements, in the same method. Most of those were relaxed by a learned potential and then loosely by DFT, which in a few left the potential's cell as it was.", "In our tests the cohesive energies of 22 transition metals missed by 0.4 eV per atom on average, and a compound carries its elements' errors in proportion.", "The states at the Fermi level are averaged over about 0.1 eV.", "A label such as Sr1 counts that element's sites, in the structure's order.", "The formation energy is relative to fcc Sr (ferromagnetic in r²SCAN, unlike the real metal; the moments lower that metal by about 8 meV per Sr atom), fcc Ag and N₂ molecules.", "Our list of phases has no other structure of this formula, so none was compared."], "structure": {"cell": {"a": 7.396, "b": 8.127, "c": 12.736, "beta": 124.2}, "sites": [["Sr", "4e", 0.1232, 0.0286, 0.2341], ["Sr", "4e", 0.2102, 0.7142, 0.0545], ["Sr", "4e", 0.3471, 0.1632, 0.0527], ["Ag", "4e", 0.2871, 0.0961, 0.7507], ["N", "2a", 0, 0, 0]], "relaxed_in": "r²SCAN", "before_relaxation": {"source": "a calculated one from the Alexandria database", "space_group": "P2_1/c", "cell": {"a": 7.401, "b": 8.206, "c": 12.737, "beta": 124.14}, "sites": [["Sr", "4e", 0.1252, 0.0271, 0.2354], ["Sr", "4e", 0.2096, 0.7137, 0.0537], ["Sr", "4e", 0.3483, 0.1635, 0.052], ["Ag", "4e", 0.2879, 0.0979, 0.7498], ["N", "2a", 0, 0, 0]]}}, "values": {"formation_energy_eV_per_atom": -0.347, "energy_above_hull_meV_per_atom": 11, "cohesive_energy_eV_per_atom": 2.71, "band_gap_eV": 0.0, "states_at_fermi_level_per_eV_per_atom": 0.59, "unenhanced_sommerfeld_coefficient_mJ_per_K2_per_mol_of_atoms": 1.38, "density_g_per_cm3": 3.96, "volume_Å3_per_atom": 35.18, "magnetic_order": "none", "dimensions_of_bonding": 3, "is_polar": false, "nearest_neighbours_Å": {"Sr–N": 2.59, "Sr–Ag": 3.23}, "neighbours": {"Sr1": "1 N at 2.59 Å and 2 Ag at 3.24 and 3.31 Å", "Sr2": "1 N at 2.66 Å, 3 Ag (1 at 3.37, 1 at 3.46 and 1 at 3.67 Å) and 4 Sr at 3.68 to 3.79 Å", "Sr3": "1 N at 2.62 Å and 3 Ag (1 at 3.23, 1 at 3.41 and 1 at 3.66 Å)", "Ag": "8 Sr at 3.23 to 3.67 Å", "N": "6 Sr (2 at 2.59, 2 at 2.62 and 2 at 2.66 Å) [NSr₆ octahedron]"}, "lowest_mixture_of_other_formulas": [{"formula": "Sr5Ag2", "space_group": "C2/c", "share_of_atoms": 0.389, "formation_energy_eV_per_atom": -0.168, "structure_is_from": "Alexandria"}, {"formula": "Sr2N", "space_group": "R-3m", "share_of_atoms": 0.333, "formation_energy_eV_per_atom": -0.683, "structure_is_from": "the Materials Project"}, {"formula": "Sr3Ag2", "space_group": "R-3", "share_of_atoms": 0.278, "formation_energy_eV_per_atom": -0.236, "structure_is_from": "the Materials Project"}], "energy_above_that_mixture_meV_per_atom": 11}, "notes_on_the_results": {"notes": ["The relaxed crystal is itself among the listed phases, one from Alexandria.", "No moments survive from a start with parallel spins."]}, "run_times": {"relaxation_and_ground_state": ["The learned potential PET-MAD, first guess at the structure, which DFT may not use (18 atoms): 10 s on 4 vCPUs (AMD EPYC).", "r²SCAN single point, 3 runs (18 atoms): from 9 s (60 k-points, light settings) to 39 s (60 k-points, spin-polarised, light settings) on 16 vCPUs (AMD EPYC), summing to 74 s.", "r²SCAN relaxation, 3 runs (18 atoms): from 23 s (72 k-points, 4 steps) to 29 s (150 k-points, 3 steps) on 16 vCPUs (AMD EPYC), summing to 76 s.", "r²SCAN single point with band energies (18 atoms, 72 k-points, bands at 124 k-points): 27 s on 16 vCPUs (AMD EPYC).", "Together these used 48 vCPU-minutes."]}}